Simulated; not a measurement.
{"property": "binding energies and charge levels of a defect pair", "host": "bixbyite In₂O₃", "formula": "In2O3", "space_group": "Ia-3", "defect": "Ge on a site of In next to Si on a site of In", "symbol": "Ge_In–Si_In", "method": "The defects' values and the gaps are calculated by DFT, and not measured. The main ones are the hybrid HSE06's, with PBE0's and r²SCAN's beside them where those were obtained. The program is the DFT code, a plane-wave PAW code, at 420 eV, with one mean-value k-point in each supercell. In every functional the cell is held at r²SCAN's lattice, and the host's sites and the distances between them are r²SCAN's. At each charge r²SCAN relaxed many starts in the small cell (sites, bonds made or broken, spins and random moves), and the best of those in the main cell. HSE06 then relaxed the best few at the charges that might be stable, with further starts where a carrier might settle on one atom. PBE0, whose gap is wider, relaxed HSE06's lowest states again. Charged cells have Kumagai and Oba's correction (Phys. Rev. B 89, 195205), by our own code, with the static permittivity. Band edges are the perfect crystal's in the same functional, a hybrid's from a coarse mesh plus r²SCAN's change to a fine one, and they aren't shifted to the measured gap. As a check of the size, r²SCAN's lowest structures were relaxed again in the large cell. There is no spin–orbit coupling, dispersion term or vibrational energy. Each run's spin is collinear and fixed. Open shells with no net spin were tried only on dangling bonds in a covalent crystal, or where some moments had turned over by themselves. Holes on separate anions were mostly tried only with parallel spins, so their net spin is undecided.", "known_error": "Against 60 measured levels of pairs, most of them in Si and none a deep one in an oxide, this method's HSE06 missed by 0.09 eV on average and by at most 0.42, so close levels or spins may be in the wrong order, and 14 of the 60 came out metastable or at or beyond a band's edge. Against 18 measured binding energies HSE06 missed by 0.21 eV on average and by at most 0.74, nearly always binding too strongly. Other functionals' values weren't checked against measurements. Levels in wide-gap oxides and nitrides are probably less sure, since they move with the share of exact exchange. The large cell moved about 95% of r²SCAN's levels and bindings by 0.09 eV or less, though it tends to move a layered host's further. Searching 61 defects again, with three times the random moves, found a lower state in HSE06 for 5 of them, by 0.2 to 0.5 eV, and at 7 of 183 stable charges.", "definitions": "The two parts are nearest neighbours of their kinds of site, and an interstitial lies beside its partner or on an atom beside it. A binding energy is the separate parts' energy less the pair's, so it's positive where they attract. At a fixed charge the parts share it in the cheapest way that their counted states allow, which may leave a hole (h⁺) or an electron (e⁻) to the crystal. At a given Fermi level each has its own stable charge, and electrons come and go at that level. A neutral defect is the lowest of its neutral state and its charged ones with their carriers given to the crystal, at the band's edge or self-trapped. Each charge has the lowest sites, shape and spin that were found for it, so a level may join states on unlike sites. Levels are thermodynamic. Stable charges, structures and unlabelled values are HSE06's. A level at or just beyond an edge is of a localised state, and may lie inside the real gap, above all where HSE06's is too narrow. Another functional's values are for the same charges, from its own valence band, and may lie outside its own gap. They're left out where no such state was obtained in it, or its lowest isn't counted. A state isn't counted if a carrier has over 30% of its weight spread on the far half of the atoms, so shallow, hydrogen-like levels are missing, and such a donor or acceptor shows as charged across the gap. Nor is one in which the host breaks down at an extreme charge, by joining its anions with more holes than the parts bring or by further atoms leaving their sites, though most that have a milder charge's shape do count, as do most pairs with v_O at +2. Such states weren't searched in full. A state's energy is its cell's less the perfect cell's, with its electrons exchanged at the valence band's top and no reservoir for its atoms. Its nearest atoms are in Å from its middle. An atom's moment is the spin in its share of the cell, which can be a neighbour's dangling bond's. A small v is a vacancy.", "band_gap_eV": {"HSE06": 2.6, "PBE0": 3.3, "r2SCAN": 1.66}, "binding_energies": {"at_fixed_charge": [{"reaction": "Ge_In(+1) + Si_In(+1) → Ge_In–Si_In(+2)", "binding_eV": {"HSE06": -0.01, "PBE0": 0.0, "r2SCAN": -0.13, "r2SCAN_in_the_large_cell": -0.11}}], "by_fermi_level_in_HSE06": [{"fermi_level": "the host's own trapped hole's", "reaction": "Ge_In(+1) + Si_In(+1) → Ge_In–Si_In(+2)", "binding_eV": {"HSE06": -0.01}}, {"fermi_level": "mid-gap", "reaction": "Ge_In(+1) + Si_In(+1) → Ge_In–Si_In(+2)", "binding_eV": {"HSE06": -0.01}}, {"fermi_level": "the conduction band's bottom", "reaction": "Ge_In(+1) + Si_In(+1) → Ge_In–Si_In(+2)", "binding_eV": {"HSE06": -0.01}}], "between_neutral_defects_in_HSE06": {"binding_eV": {"HSE06": -0.01}, "with_their_carriers_in_the_crystal": ["Ge_In–Si_In(+2)", "Ge_In(+1)", "Si_In(+1)"]}, "further_apart_in_r2SCAN": {"charge": 2, "about": "Some pairings beyond nearest neighbours, on the nearest pair's kinds of site, each relaxed once at its spin, with no search. A negative energy means that it's bound more strongly.", "pairings": [{"sites_apart_Å": 5.08, "energy_above_the_nearest_pair_eV": {"r2SCAN": 0.55}}, {"sites_apart_Å": 5.08, "energy_above_the_nearest_pair_eV": {"r2SCAN": 0.63}}, {"sites_apart_Å": 5.13, "energy_above_the_nearest_pair_eV": {"r2SCAN": 0.45}}, {"sites_apart_Å": 5.13, "energy_above_the_nearest_pair_eV": {"r2SCAN": 0.57}}]}}, "stable_charges_in_HSE06": [2], "charge_transition_levels": [], "parts_alone": {"Ge_In": {"stable_charges_in_HSE06": [1], "charge_transition_levels": []}, "Si_In": {"stable_charges_in_HSE06": [1], "charge_transition_levels": []}}, "states": [{"method": "HSE06", "charge": 2, "stable_for_fermi_levels_eV": [0.0, 2.6], "net_spin_μB": 0, "structure": "One Si lies 0.34 Å from a 6-fold site of In, with 4 O at 1.66 to 1.69 Å. One Ge lies on a 6-fold site of In, with 5 O at 1.81 to 2.11 Å. Those two atoms are 3.59 Å apart.", "energy_eV": {"HSE06": 6264.674}, "of_which_Kumagai_Oba_correction_eV": 0.257, "nearest_atoms": ["Si -0.05 -1.18 -1.35", "Ge 0.05 1.18 1.35", "O -1.19 -0.37 -0.46", "O 0.78 -0.14 -2.38", "O -1.05 -2.10 -2.34", "O 0.79 -2.13 -0.23", "O 1.32 0.61 0.20", "O 0.95 2.51 2.20", "O -1.38 0.42 2.29", "O -1.03 2.35 0.34", "O 1.11 -0.12 2.62", "O 1.65 -2.80 -2.75"], "next_state_found": {"method": "HSE06", "higher_by_eV": {"HSE06": 0.05}, "net_spin_μB": 0, "structure": "One Ge lies on a 6-fold site of In, with 5 O at 1.82 to 2.11 Å. One Si lies 0.34 Å from a 6-fold site of In, with 4 O at 1.67 to 1.69 Å. Those two atoms are 3.78 Å apart."}}], "search": {"charges_tried": [0, 1, 2], "r2SCAN_relaxations_in_the_small_cell": 185, "r2SCAN_relaxations_in_the_main_cell": 10, "HSE06_relaxations": 6}, "host_crystal": {"lattice": "relaxed in r²SCAN", "primitive_cell_Å": ["5.0785 5.0785 5.0785", "5.0785 -5.0785 -5.0785", "-5.0785 5.0785 -5.0785"], "atoms_Å": ["In 0.0000 0.0000 0.0000", "In 0.0000 5.0785 0.0000", "In 0.0000 0.0000 -5.0785", "In 5.0785 0.0000 0.0000", "In -2.1945 5.0785 -2.5393", "In 7.2731 0.0000 -2.5393", "In 2.1945 0.0000 -2.5393", "In 2.8840 5.0785 -2.5393", "In 2.5393 2.8840 0.0000", "In 2.5393 2.1945 -5.0785", "In 7.6178 2.1945 0.0000", "In -2.5393 2.8840 -5.0785", "In 0.0000 2.5393 -7.2731", "In 5.0785 2.5393 2.1945", "In 5.0785 2.5393 -2.8840", "In 0.0000 2.5393 -2.1945", "O 0.9685 1.4232 -3.7361", "O 4.1100 3.6553 -1.3424", "O -0.9685 3.6553 -3.7361", "O 6.0471 1.4232 -1.3424", "O 0.9685 8.7339 -1.3424", "O 4.1100 -3.6553 -3.7361", "O -0.9685 6.5017 -1.3424", "O 6.0471 -1.4232 -3.7361", "O 1.3424 6.0471 -3.6553", "O 3.7361 -0.9685 -1.4232", "O 1.3424 4.1100 -1.4232", "O 3.7361 0.9685 -3.6553", "O 3.7361 6.0471 3.6553", "O 1.3424 -0.9685 -8.7339", "O 3.7361 4.1100 1.4232", "O 1.3424 0.9685 -6.5017", "O 1.4232 6.4210 0.9685", "O 3.6553 -1.3424 -6.0471", "O 3.6553 6.4210 -0.9685", "O 1.4232 -1.3424 -4.1100", "O 3.6553 3.7361 -4.1100", "O 1.4232 1.3424 -0.9685", "O 1.4232 3.7361 -6.0471", "O 3.6553 1.3424 0.9685"], "static_permittivity_in_r2SCAN_xx_yy_zz": [10.5, 10.5, 10.5], "supercells": {"small": {"atoms": 80, "nearest_image_Å": 10.2}, "main": {"atoms": 160, "nearest_image_Å": 14.4, "matrix": [[-1, 1, 0], [-1, -1, -2], [-1, -2, -1]], "k_point": [-0.02, 0.52, -0.25]}, "large": {"atoms": 320, "nearest_image_Å": 17.6}}}, "notes_on_the_results": {"notes_with_values_in_HSE06_unless_they_name_another_method": ["In HSE06 the host traps a hole by itself, 0.11 eV from the band's edge, so a further one that a defect holds no more than 0.05 eV deeper isn't counted."]}, "run_times": ["search of many r²SCAN relaxations, four at a time, in the small cell, 7 runs (80 atoms): 515 to 1,449 s each on 16 vCPUs (AMD EPYC).", "r²SCAN relaxation, in the main cell, 15 runs: 64 to 226 s each on 8 vCPUs (AMD EPYC).", "HSE06 band edges, in the primitive cell (40 atoms): 15 s on 32 vCPUs (AMD EPYC).", "r²SCAN band edges, in the primitive cell, 2 runs (40 atoms): 7 to 12 s each on 32 vCPUs (AMD EPYC).", "HSE06 relaxation, in the main cell, 7 runs: 6 to 8 s each on one H100.", "r²SCAN relaxation, in the large cell: 54 s on 32 vCPUs (AMD EPYC).", "r²SCAN relaxation, in the large cell: 7 s on one H100.", "PBE0 relaxation, in the main cell, 2 runs: 6 to 7 s each on one H100.", "PBE0 band edges, in the primitive cell (40 atoms): 12 s on 32 vCPUs (AMD EPYC)."]}